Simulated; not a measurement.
{"material": "amorphous SiO₂/largely crystalline HfO₂ with an oxide layer of 75% Zr and 25% Mg", "family": "dipole layers between amorphous silica and largely crystalline hafnia", "design": {"dopant": "Mg", "codopant": "Zr", "share": 75}, "added_cations_1e14_per_cm2": {"Mg": 1.81, "Zr": 5.44}, "method": "Learned potentials made this structure. NEP89 quenched the two films, and PET-MAD relaxed them, and then, with every mass set to 25 u, melted the middle of the stack at 5000 K, held it at 3200 K for 4.5 ps, cooled it to 1400 K in 9 ps and then to 100 K, and relaxed it. r²SCAN at 500 eV (PAW, Γ point, dipole correction) then relaxed it for up to 12 steps, towards 0.12 eV/Å. Atoms tagged 0 stayed where the potentials put them, and those tagged 2 moved as one body. The undoped stacks' and crystalline oxides' values were calculated beforehand in the DFT code, with the same PAW files. A threshold shift is the vacuum step of a blank, which is the same stack with a layer of HfO₂, less this stack's.", "check_against_measurements": "This method missed its check: for six elements, differences between mean shifts were 0.32 V off, where 0.25 was allowed and predicting no change gives 0.44. That supports a large change's direction, and not its size. The other quantities are unchecked. No measured shift was compared for Zr.", "limits": "There is no silicon channel, gate metal or fixed charge, and the layer was put at the interface by hand. The potentials have no explicit long-range electrostatics. PET-MAD's energies favour large dipoles more than r²SCAN's do, so it probably exaggerates differences between layers. The slab's free faces can set its gap. The melt's height is fixed by an assumed volume for each oxide, which the added thickness mostly repeats.", "note": "This is one small glass. Its step scatters from glass to glass by 0.6 to 1.2 V, depending on the layer, so only the mean of many is a prediction. A state's shares are as the DFT code divides it among the atoms, and another division would give other shares.", "zero_of_the_shifts": "The blank only adds HfO₂ to HfO₂, which should shift nothing, yet its vacuum step lies 0.26 ± 0.05 V from that of the stack with no layer, for an unknown cause. So the zero of these shifts is unsure by about that much, and those from the blank were mostly more negative than the measured ones. This layer's mean shift is negative from the blank and positive from the stack with no layer, so the calculation doesn't show which way it moves a threshold.", "threshold_shift_of_all_cells_V": {"mean": -0.092, "standard_error": 0.061, "cells": 128, "mean_from_the_stack_with_no_layer": 0.173}, "r2SCAN": {"vacuum_step_hafnia_less_silica_eV": -1.755, "slab_gap_eV": 3.839, "highest_filled_state_shares": {"Si": 0.01, "O": 0.95, "Hf": 0.0, "Mg": 0.01, "Zr": 0.03}, "lowest_empty_state_shares": {"Si": 0.0, "O": 0.4, "Hf": 0.59, "Mg": 0.0, "Zr": 0.01}, "threshold_shift_V": 0.247, "largest_force_left_eV_per_angstrom": 0.327, "dopants": {"Mg": {"effective_coordination_number": 4.0, "oxygen_bond_angstrom": 1.984, "share_of_its_oxygens_on_Si": 0.83, "share_of_its_oxygens_on_Hf": 0.0}, "Zr": {"effective_coordination_number": 5.07, "oxygen_bond_angstrom": 2.082, "share_of_its_oxygens_on_Si": 0.44, "share_of_its_oxygens_on_Hf": 0.48}}, "Si_O_Si_bridges": 39, "oxygens_on_one_Si": 19, "O_O_bonds": 0}, "structure_from_the_learned_potentials": {"cell_angstrom": [10.5, 10.5, 29.0], "elements": "Si O O O O O O Si O Si O O Si O Si Si O O O O O O O Si O Si Si Si O Si O O Si O Si O O O Si Si O O O O O O Si Si O O O O O O Si Si O O O O O Si Si O O O O Si O Si O Si O Hf Hf O Hf Hf Hf O O Hf Hf O O Hf Hf O Hf O O O O O O O Hf O Hf Hf O O O Hf O O O O O O Hf O O Hf O O O Hf O O O Hf O O O Hf O Hf O O O O O O O Hf Hf O Hf Hf O O O O Mg O Zr O O O Zr O O Mg O Zr O O Zr O Zr O O O Zr O", "tags": "0001010101010001011001101010100111000001011010011110001100101100101111101222212122212212112121222111122122112211111112222221122111212121122121111111111111111111111111", "positions_angstrom": [[4.192, 7.309, 6.389], [10.113, 2.678, 7.065], [5.676, 0.878, 5.267], [8.107, 4.063, 12.854], [7.445, 2.252, 6.772], [3.931, 5.398, 12.58], [2.158, 2.069, 6.543], [7.262, 9.247, 10.213], [2.629, 6.923, 6.161], [0.624, 1.209, 14.92], [1.363, 6.406, 8.49], [2.008, 5.744, 10.992], [7.486, 5.762, 8.723], [6.693, 7.176, 8.61], [5.198, 10.013, 6.086], [8.039, 1.605, 10.536], [8.448, 8.192, 6.522], [7.658, 5.243, 10.251], [8.077, 8.246, 11.187], [10.499, 6.681, 6.122], [5.989, 3.708, 5.399], [3.532, 2.92, 10.622], [2.619, 8.113, 10.41], [3.377, 1.341, 7.339], [1.207, 1.724, 10.822], [1.363, 6.176, 6.862], [0.286, 2.112, 12.071], [5.959, 2.256, 6.149], [7.242, 0.229, 10.831], [1.162, 3.162, 7.225], [6.44, 9.789, 7.107], [9.122, 6.17, 12.23], [1.497, 6.975, 10.04], [9.281, 1.805, 11.547], [8.837, 1.728, 7.37], [5.156, 6.067, 6.03], [8.263, 9.516, 8.925], [6.666, 4.734, 7.769], [5.213, 7.354, 9.227], [4.181, 2.644, 18.829], [4.788, 8.552, 5.483], [5.623, 3.683, 13.596], [4.685, 6.282, 10.235], [4.737, 2.256, 7.249], [6.89, 2.647, 11.199], [1.644, 3.34, 8.781], [6.424, 5.077, 6.175], [6.858, 2.949, 12.821], [7.138, 1.622, 13.658], [3.995, 5.47, 14.96], [9.46, 9.429, 18.129], [8.926, 6.031, 8.04], [8.643, 1.626, 8.977], [3.774, 10.405, 6.755], [5.192, 5.289, 13.74], [6.953, 0.647, 14.927], [4.245, 7.67, 7.986], [7.83, 5.786, 5.674], [5.683, 8.72, 10.103], [1.404, 4.589, 6.538], [2.467, 7.432, 13.547], [9.492, 7.704, 11.776], [8.938, 6.659, 6.529], [8.978, 0.225, 6.757], [0.691, 1.147, 13.297], [2.813, 1.052, 8.836], [0.074, 7.581, 10.578], [2.347, 2.261, 9.824], [0.417, 3.651, 12.639], [7.738, 5.402, 11.885], [5.348, 0.209, 15.255], [8.029, 9.513, 7.315], [3.225, 10.041, 17.817], [9.558, 1.35, 23.306], [4.31, 9.183, 22.205], [0.811, 7.744, 23.73], [6.058, 1.348, 23.307], [2.436, 5.714, 19.48], [9.558, 6.599, 23.305], [7.714, 6.798, 19.89], [2.56, 8.066, 21.913], [7.807, 9.186, 22.209], [2.559, 6.596, 23.302], [4.326, 6.579, 19.63], [0.805, 5.303, 23.672], [0.809, 3.932, 22.204], [7.73, 8.253, 18.404], [7.804, 5.306, 23.679], [0.81, 3.078, 18.452], [0.831, 1.472, 19.873], [7.81, 2.498, 23.732], [7.65, 1.488, 19.222], [6.059, 2.818, 21.917], [5.069, 8.345, 13.161], [7.81, 7.747, 23.733], [4.308, 7.744, 23.731], [7.807, 3.936, 22.207], [0.782, 4.193, 20.118], [9.504, 8.589, 15.058], [6.127, 0.287, 19.668], [6.126, 6.947, 17.908], [2.559, 2.816, 21.912], [4.306, 2.495, 23.731], [4.374, 8.158, 18.252], [7.804, 0.057, 23.681], [9.547, 0.097, 21.722], [4.236, 9.372, 20.058], [10.257, 10.418, 15.367], [0.811, 2.494, 23.73], [2.554, 0.092, 21.72], [2.526, 0.29, 19.649], [7.791, 9.54, 20.092], [0.645, 6.69, 19.7], [6.171, 5.497, 19.497], [9.826, 1.71, 17.926], [7.739, 8.055, 16.251], [8.246, 4.0, 15.703], [0.809, 9.182, 22.204], [9.557, 8.071, 21.917], [6.054, 0.096, 21.721], [0.805, 0.054, 23.674], [4.308, 3.934, 22.204], [2.555, 5.342, 21.72], [6.044, 9.538, 18.113], [2.708, 2.066, 18.3], [6.059, 6.596, 23.306], [6.053, 5.345, 21.719], [9.389, 5.495, 19.618], [9.632, 4.202, 18.071], [2.108, 4.586, 17.926], [4.309, 0.053, 23.677], [7.522, 1.321, 16.253], [6.06, 8.069, 21.918], [0.037, 2.674, 15.353], [9.546, 5.346, 21.72], [3.834, 0.845, 16.466], [9.548, 0.438, 19.485], [9.558, 2.82, 21.917], [2.559, 1.347, 23.304], [0.503, 8.027, 18.158], [4.308, 5.302, 23.676], [4.428, 1.461, 19.941], [7.792, 4.24, 20.156], [0.965, 9.429, 19.783], [1.89, 5.025, 12.822], [7.537, 9.694, 14.49], [3.721, 7.441, 11.976], [5.031, 2.216, 17.512], [6.862, 4.518, 17.809], [9.185, 6.297, 15.041], [2.49, 6.713, 15.375], [4.243, 8.138, 16.119], [9.907, 8.456, 13.13], [3.777, 4.714, 10.703], [4.363, 4.023, 19.673], [9.871, 4.405, 14.422], [0.688, 7.924, 16.125], [6.316, 5.854, 12.45], [5.856, 8.383, 14.924], [9.263, 6.838, 17.958], [8.088, 2.806, 17.449], [1.18, 5.303, 14.65], [6.24, 6.257, 14.839], [2.482, 7.314, 18.019], [7.626, 5.879, 16.286], [2.186, 1.136, 15.509]]}, "structure_after_r2SCAN": {"cell_angstrom": [10.5, 10.5, 29.0], "elements": "Si O O O O O O Si O Si O O Si O Si Si O O O O O O O Si O Si Si Si O Si O O Si O Si O O O Si Si O O O O O O Si Si O O O O O O Si Si O O O O O Si Si O O O O Si O Si O Si O Hf Hf O Hf Hf Hf O O Hf Hf O O Hf Hf O Hf O O O O O O O Hf O Hf Hf O O O Hf O O O O O O Hf O O Hf O O O Hf O O O Hf O O O Hf O Hf O O O O O O O Hf Hf O Hf Hf O O O O Mg O Zr O O O Zr O O Mg O Zr O O Zr O Zr O O O Zr O", "tags": "0001010101010001011001101010100111000001011010011110001100101100101111101222212122212212112121222111122122112211111112222221122111212121122121111111111111111111111111", "positions_angstrom": [[4.192, 7.309, 6.389], [10.113, 2.678, 7.065], [5.676, 0.878, 5.267], [8.155, 3.846, 12.754], [7.445, 2.252, 6.772], [3.897, 5.146, 12.483], [2.158, 2.069, 6.543], [7.206, 9.208, 10.165], [2.629, 6.923, 6.161], [0.845, 0.768, 14.767], [1.363, 6.406, 8.49], [2.004, 5.673, 10.956], [7.486, 5.762, 8.723], [6.693, 7.176, 8.61], [5.198, 10.013, 6.086], [7.936, 1.501, 10.455], [8.448, 8.192, 6.522], [7.71, 5.101, 10.162], [8.04, 8.26, 11.172], [10.499, 6.681, 6.122], [5.989, 3.708, 5.399], [3.06, 2.938, 10.905], [2.519, 8.059, 10.444], [3.377, 1.341, 7.339], [0.981, 1.41, 10.585], [1.363, 6.176, 6.862], [0.16, 1.729, 11.922], [5.959, 2.256, 6.149], [7.013, 0.208, 10.688], [1.162, 3.162, 7.225], [6.44, 9.789, 7.107], [9.005, 6.085, 12.15], [1.441, 6.908, 10.033], [9.132, 1.438, 11.537], [8.837, 1.728, 7.37], [5.156, 6.067, 6.03], [8.263, 9.516, 8.925], [6.666, 4.734, 7.769], [5.213, 7.354, 9.227], [4.143, 1.918, 18.489], [4.788, 8.552, 5.483], [5.621, 3.412, 13.529], [4.66, 6.212, 10.144], [4.737, 2.256, 7.249], [6.848, 2.606, 11.077], [1.644, 3.34, 8.781], [6.424, 5.077, 6.175], [6.871, 2.767, 12.726], [7.164, 1.357, 13.412], [4.099, 5.259, 14.878], [9.453, 8.87, 17.738], [8.926, 6.031, 8.04], [8.643, 1.626, 8.977], [3.774, 10.405, 6.755], [5.191, 5.026, 13.589], [7.011, 0.295, 14.602], [4.245, 7.67, 7.986], [7.83, 5.786, 5.674], [5.637, 8.699, 10.077], [1.404, 4.589, 6.538], [2.452, 7.346, 13.577], [9.425, 7.583, 11.675], [8.938, 6.659, 6.529], [8.978, 0.225, 6.757], [0.671, 0.827, 13.15], [2.813, 1.052, 8.836], [-0.036, 7.437, 10.458], [2.17, 2.173, 9.828], [0.319, 3.263, 12.451], [7.742, 5.173, 11.791], [5.456, -0.23, 14.823], [8.029, 9.513, 7.315], [2.939, 9.297, 17.6], [9.527, 0.671, 22.873], [4.279, 8.504, 21.772], [0.78, 7.065, 23.296], [6.028, 0.669, 22.873], [2.412, 4.998, 19.027], [9.527, 5.92, 22.872], [7.695, 6.164, 19.504], [2.529, 7.388, 21.479], [7.777, 8.507, 21.775], [2.528, 5.917, 22.869], [4.278, 5.92, 19.241], [0.775, 4.624, 23.238], [0.778, 3.254, 21.77], [7.709, 7.683, 18.054], [7.773, 4.627, 23.245], [0.774, 2.455, 17.82], [0.779, 0.876, 19.367], [7.779, 1.819, 23.299], [7.622, 0.898, 18.972], [6.028, 2.14, 21.484], [5.163, 7.903, 12.967], [7.779, 7.068, 23.299], [4.277, 7.065, 23.298], [7.777, 3.257, 21.773], [0.793, 3.528, 19.634], [9.561, 8.334, 14.902], [6.022, -0.256, 19.229], [6.096, 6.433, 17.551], [2.528, 2.137, 21.478], [4.276, 1.816, 23.297], [4.331, 7.57, 17.955], [7.773, -0.622, 23.248], [9.516, -0.582, 21.288], [4.287, 8.722, 19.661], [10.364, 10.092, 15.263], [0.78, 1.816, 23.297], [2.524, -0.587, 21.287], [2.412, -0.272, 19.291], [7.721, 8.942, 19.673], [0.687, 6.058, 19.315], [6.132, 4.914, 19.084], [9.681, 1.158, 17.578], [7.81, 7.583, 15.926], [8.336, 3.44, 15.433], [0.779, 8.504, 21.771], [9.527, 7.392, 21.484], [6.023, -0.584, 21.287], [0.775, -0.626, 23.24], [4.278, 3.254, 21.77], [2.525, 4.663, 21.286], [5.993, 8.995, 17.684], [2.729, 1.444, 17.819], [6.028, 5.917, 22.872], [6.022, 4.666, 21.286], [9.412, 4.884, 19.216], [9.607, 3.67, 17.638], [2.047, 4.005, 17.409], [4.278, -0.626, 23.243], [7.515, 0.892, 15.979], [6.029, 7.39, 21.484], [0.521, 2.242, 15.459], [9.516, 4.667, 21.286], [3.923, -0.176, 16.158], [9.469, -0.136, 19.103], [9.528, 2.141, 21.484], [2.528, 0.668, 22.87], [0.525, 7.476, 17.873], [4.278, 4.623, 23.242], [4.25, 0.828, 19.716], [7.782, 3.576, 19.664], [0.886, 8.796, 19.508], [2.005, 4.317, 12.453], [7.672, 9.36, 14.213], [3.551, 7.22, 11.964], [5.171, 1.198, 17.444], [6.728, 3.993, 17.369], [9.33, 5.739, 14.836], [2.421, 6.264, 15.2], [4.28, 8.152, 15.843], [9.995, 8.264, 13.008], [3.852, 4.59, 10.557], [4.324, 3.354, 19.226], [10.004, 3.94, 14.309], [0.667, 7.486, 15.869], [6.255, 5.482, 12.245], [5.987, 8.062, 14.684], [9.272, 6.294, 17.631], [7.973, 2.294, 17.283], [1.339, 4.832, 14.305], [6.349, 5.912, 14.592], [2.501, 6.64, 17.529], [7.706, 5.345, 15.961], [2.417, 0.394, 15.113]]}, "run_times": ["melt and quench of 2 cells with the learned potential PET-MAD, 64 runs (166 atoms): 2,265 to 5,915 s each on 4 vCPUs (AMD EPYC, Intel Xeon).", "r²SCAN relaxation, 128 runs (166 atoms): 116 to 1,186 s each on 16 vCPUs (AMD EPYC, Intel Xeon).", "HSE06 single point, 4 runs (166 atoms): 663 to 795 s each on 16 vCPUs (AMD EPYC, Intel Xeon)."]}